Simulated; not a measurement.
{"formula": "KFe2Mo2O10H3", "space_group": "C2/m", "property": "Bader charges", "method": {"name": "r²SCAN+U (U = 2.5 eV on Fe and 2.7 eV on Mo), with Bader's analysis of the density", "program": "our DFT code", "known_error": "In our tests on over 100 crystals, our DFT code's and VASP's mean charges of an element differed by 0.01 e in the median, and by about 0.3 e at most, in perchlorates, where our DFT code's match a calculation with all the electrons."}, "notes": ["Sites are numbered by element in the order of the structure's list, and are given only where an element's atoms differ by 0.05 e or more.", "A Bader charge is not an oxidation state: in a salt it's usually smaller, and in an alloy it also counts how the atoms share the space.", "Our own script averages the atoms' charges, and gives any maximum of the density on a bond between two like atoms of a non-metal or metalloid to those atoms.", "The remaining notes are on the crystal's structure and ground state.", "In our tests on oxides, the gap in r²SCAN with a U missed measured ones by 0.5 eV on average, and was about as often too wide as too narrow.", "r²SCAN+U can choose the wrong magnetic order, or give one to a crystal that really has none."], "values": {"mean_charges_e": {"K": 0.88, "Fe": 1.54, "Mo": 2.75, "O": -1.13, "H": 0.63}, "charges_of_unlike_sites_e": {"O1": -1.29, "O2": -1.01, "O3": -1.17, "O4": -1.1}, "mean_basin_volumes_Å3": {"K": 18.6, "Fe": 9.9, "Mo": 10.9, "O": 15.8, "H": 1.7}}, "structure": {"cell": {"a": 9.557, "b": 6.645, "c": 7.829, "beta": 116.21}, "sites": [["K", "2a", 0, 0, 0], ["Fe", "4f", 0.25, 0.25, 0.5], ["Mo", "4i", 0.4203, 0, 0.2182], ["O", "4i", 0.1423, 0, 0.5751], ["O", "4i", 0.2825, 0, 0.9817], ["O", "4i", 0.3189, 0, 0.366], ["O", "8j", 0.0395, 0.2832, 0.2634], ["H", "2c", 0, 0, 0.5], ["H", "4i", 0.177, 0, 0.7124]], "relaxed_in": "r²SCAN+U (U = 2.5 eV on Fe and 2.7 eV on Mo)", "starting_structure": "a calculated one from the Materials Cloud three-dimensional crystals database, as copied in the data set Massive Atomic Diversity"}, "ground_state": {"method": "r²SCAN+U", "program": "our DFT code", "energy_above_hull_meV_per_atom": 14, "magnetic_order": "antiferromagnetic"}, "run_times": {"this_property": ["Our DFT code, r²SCAN+U single point with Bader charges (18 atoms, 189 k-points, spin-polarised): 54 s on 16 vCPUs (Intel Xeon)."]}}